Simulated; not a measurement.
{"formula": "UMoO5", "space_group": "Pcca", "property": "electronic permittivity and Born charges", "method": {"name": "HSE06 perturbation theory, with the ions held, on the structure from r²SCAN+U (U = 1 eV on uranium and 2.7 eV on Mo), in its magnetic order and averaged over that order's domains", "program": "dft", "known_error": "In our tests of HSE06 on 15 magnetic insulators, beside four in which it gave no value or didn't finish, the electronic permittivity was typically 6% from the measured one, and no crystal's mean error was much over 10%, except in two compounds of Eu, whose values were 20 and 51% too high, but no tested crystal had a moment on a 4d or 5d metal."}, "notes": ["The indices and the reflectance, at normal incidence, hold well below the gap and above the vibrations, and the polarisability is by Clausius and Mossotti's relation. A single permittivity is a mean over directions, and the single index and the reflectance follow from the mean electronic permittivity. The principal indices are listed lowest first, and the birefringence is their spread.", "Tensors have x along a and y in the plane of a and b, and a Born tensor is that of the atom at its site's listed position, with a row for each direction of the field. An element's sites are numbered in the structure's order.", "The structure's stability wasn't tested in HSE06.", "The values leave out spin–orbit coupling.", "The remaining notes are on the crystal's structure and ground state.", "The ground state's moments on uranium are the spins alone, without the orbital moments that spin–orbit coupling brings. The real moments on uranium, and their order, may be quite different, or they may vanish.", "The gap in r²SCAN+U may be too narrow, but a U on Mo or W can also open a gap in a crystal that is really a metal.", "r²SCAN+U can choose the wrong magnetic order, or give one to a crystal that really has none."], "caution": "The crystal's structure or ground state is in some doubt; see the notes after the results.", "structure": {"cell": {"a": 7.376, "b": 4.138, "c": 12.831}, "sites": [["U", "4d", 0.25, 0, 0.0216], ["Mo", "4c", 0, 0.1086, 0.25], ["O", "4c", 0, 0.518, 0.25], ["O", "4d", 0.25, 0, 0.2089], ["O", "4e", 0.25, 0.5, 0.0246], ["O", "8f", 0.0418, 0.011, 0.4005]], "relaxed_in": "r²SCAN+U (U = 1 eV on uranium and 2.7 eV on Mo)", "starting_structure": "a measured one from the Crystallography Open Database"}, "values": {"electronic_permittivity": 5.23, "refractive_index": 2.29, "principal_refractive_indices": [2.206, 2.29, 2.364], "birefringence": 0.158, "reflectance_below_the_gap": 0.153, "electronic_polarisability_Å3_per_formula_unit": 13.7, "electronic_permittivity_tensor": [[5.59, 0, 0], [0, 4.87, 0], [0, 0, 5.24]], "born_charges_e": [{"site": "U", "mean": 7.3, "tensor": [[7.37, 0.02, 0], [0.08, 8.16, 0], [0, 0, 6.38]]}, {"site": "Mo", "mean": 5.58, "tensor": [[5.79, 0, -0.83], [0, 5.16, 0], [-0.67, 0, 5.8]]}, {"site": "O1", "mean": -1.74, "tensor": [[-0.77, 0, 0.07], [0, -3.67, 0], [0.04, 0, -0.78]]}, {"site": "O2", "mean": -2.73, "tensor": [[-4.87, 0.98, 0], [0.46, -0.97, 0], [0, 0, -2.34]]}, {"site": "O3", "mean": -2.82, "tensor": [[-0.77, -0.03, 0], [-0.04, -6.93, 0], [0, 0, -0.78]]}, {"site": "O4", "mean": -2.8, "tensor": [[-3.38, 0.05, -0.88], [0.05, -0.87, 0.24], [-0.83, 0.46, -4.14]]}]}, "ground_state": {"method": "r²SCAN+U", "program": "dft", "energy_above_hull_meV_per_atom": 0, "magnetic_order": "antiferromagnetic"}, "notes_on_the_results": {"notes": ["The remaining notes are on the crystal's structure and ground state.", "In rougher runs, whose k-points may differ, another magnetic order lies only 0.2 meV per U or Mo atom below the one that is given, and has a gap in r²SCAN+U that is about 0.5 eV narrower.", "The ground state's band edges weren't searched for again with spin–orbit coupling, so its gap with that may be too wide."]}, "run_times": {"this_property": ["HSE06 single point (56 atoms, 8 k-points, spin-polarised): 54 min on 16 vCPUs (Intel Xeon).", "HSE06 DFPT permittivity and Born charges with their ground state (56 atoms, 8 k-points, spin-polarised): 4.2 h on 32 vCPUs (Intel Xeon).", "Together these used 150 vCPU-hours."]}}